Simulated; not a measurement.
{"formula": "SrNi(CO3)2", "space_group": "R-3", "property": "altermagnetism and spin splitting", "method": {"name": "r²SCAN+U (U = 2.4 eV on Ni)", "program": "dft", "known_error": "Its classing of a given order agreed with a second analysis for all 137 antiferromagnets in our tests, so it is as sure as the calculated order and structure."}, "notes": ["These values belong to the calculated collinear order, which may well not be the real one, and another order would have others.", "The remaining notes are on the crystal's structure and ground state.", "In our tests on oxides of divalent Mn or Ni, the gap in r²SCAN with a U was mostly too narrow, by up to 1.8 eV.", "r²SCAN+U can choose the wrong magnetic order, or give one to a crystal that really has none."], "caution": "The crystal's structure or ground state is in some doubt; see the notes after the results.", "structure": {"cell": {"a": 4.88, "c": 16.553}, "sites": [["Sr", "3a", 0, 0, 0], ["Ni", "3b", 0, 0, 0.5], ["C", "6c", 0, 0, 0.2377], ["O", "18f", 0.0497, 0.2848, 0.2398]], "relaxed_in": "r²SCAN+U (U = 2.4 eV on Ni)", "starting_structure": "a calculated one from the Alexandria database"}, "values": {"is_altermagnet": false, "largest_spin_moment_within_a_sphere_μB": 1.73}, "ground_state": {"method": "r²SCAN+U", "program": "dft", "energy_above_hull_meV_per_atom": 27, "magnetic_order": "antiferromagnetic", "kind_of_order_is_decided_in_this_method": false}, "notes_on_the_results": {"notes": ["In the calculated order, spins are opposed in 2/3 of the Ni–Ni pairs at 4.88 Å and in 1/3 at 6.20 Å. The real crystal's pattern can be another.", "It isn't an altermagnet, since a translation takes one spin's atoms to the other's, which makes the two spins' bands the same at every k-point. None of the orders that were searched is one.", "The remaining notes are on the crystal's structure and ground state.", "The magnetic order is undecided, since the lowest states are too close to rank with confidence.", "The gap depends on the order: in r²SCAN+U and on the same k-points, another state, with a net moment of 2.0 μB per formula unit, has a gap that is 0.16 eV narrower."]}}